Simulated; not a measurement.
{"formula": "NaCo2FeF8", "space_group": "Cmmm", "property": "refractive index and optical absorption", "method": {"name": "r²SCAN+U by independent particles, moved to HSE06's gap, without excitons, local fields, phonons or spin–orbit coupling", "program": "dft", "known_error": "We have no test on magnets, and in our tests on 54 other crystals with direct gaps over 1.2 eV, it missed the refractive index measured below the gap by 3% on average."}, "notes": ["In a magnet one shift for all transitions is crude, and those within an ion's own shell, which colour many such crystals, are missing.", "The onsets share the error of HSE06's gap. In our tests on 44 magnetic insulators of 3d metals, HSE06 missed the measured gap, mostly an edge of absorption, by 0.7 eV on average, and was usually too wide.", "The remaining notes are on the crystal's structure and ground state.", "In our tests on five chlorides and bromides, the gap in r²SCAN with a U was up to 1.5 eV too narrow. We have tested no fluoride, whose gap may be several eV too narrow.", "r²SCAN+U can choose the wrong magnetic order, or give one to a crystal that really has none."], "structure": {"cell": {"a": 6.708, "b": 6.75, "c": 6.403}, "sites": [["Na", "2a", 0, 0, 0], ["Co", "4l", 0, 0.5, 0.2482], ["Fe", "2d", 0, 0, 0.5], ["F", "4i", 0, 0.3176, 0], ["F", "4j", 0, 0.2962, 0.5], ["F", "8o", 0.1987, 0, 0.2825]], "relaxed_in": "r²SCAN+U (U = 2.3 eV on Co and 2.5 eV on Fe)", "starting_structure": "a calculated one from the Alexandria database"}, "values": {"refractive_index_at_long_wavelengths": 1.56, "electronic_permittivity": 2.42, "refractive_index_at_589_nm": 1.58, "refractive_index_at_589_nm_by_polarisation": {"along a": 1.6, "along b": 1.56, "along c": 1.59}, "birefringence_at_long_wavelengths": 0.035, "birefringence_at_589_nm": 0.041, "abbe_number": 23, "onset_of_direct_absorption_at_1_per_μm_eV": 2.99, "onset_above_band_gap_eV": 0.12, "onset_of_direct_absorption_at_10_per_μm_eV": 3.76, "direct_absorption_at_589_nm_per_μm": 0, "efficiency_of_an_ideal_solar_cell_0.5_μm_thick_by_direct_absorption_percent": 2.1}, "ground_state": {"method": "r²SCAN+U", "program": "dft", "energy_above_hull_meV_per_atom": 18, "magnetic_order": "antiferromagnetic"}, "notes_on_the_results": {"notes": ["Every transition is moved up by 0.83 eV, which makes the least direct gap 2.90 eV, as in HSE06. The band gap in HSE06 is 2.88 eV, and without phonons nothing is absorbed between the two.", "The transition across r²SCAN+U's least direct gap is forbidden or nearly so: its Kane energy 2|p|²/m is under 0.01 eV. No transition at that point up to 3.0 eV higher has a mean Kane energy of 1 eV.", "Some polarisation reaches 1 per μm at 2.98 eV, and each has done so by 3.70 eV. But they don't all reach it at once until 3.99 eV. By axis, it is first reached at 2.98 eV along a, 3.70 eV along b and 3.02 eV along c.", "Up to 10 eV, the mean ε₂, smoothed by 0.1 eV, has 7 peaks, of which the lowest in energy and the most prominent are 0.71 at 4.3 eV, 1.1 at 5.3 eV, 0.96 at 7.0 eV and 1.6 at 8.7 eV.", "Sunlight (AM1.5G) offers 2.6 mA/cm² above the band gap of 2.88 eV, of which a film 500 nm thick on a mirror, with no reflection at its front, absorbs 0.9. With only the radiative loss of a perfect absorber with that gap, a film's efficiency would be 2.1%."]}, "run_times": {"this_property": ["HSE06 single point with band energies (24 atoms, 30 k-points, bands at 7 k-points, spin-polarised): 91 s on 16 vCPUs (Intel Xeon).", "r²SCAN+U single point with independent-particle optics (24 atoms, 128 k-points, 211 bands, k·p interpolation between the k-points, spin-polarised): 2.1 min on 16 vCPUs (Intel Xeon).", "r²SCAN+U single point with independent-particle optics (24 atoms, 128 k-points, 1 k-point for the optics, 63 empty bands, spin-polarised): 65 s on 16 vCPUs (Intel Xeon).", "Together these used 76 vCPU-minutes."]}}